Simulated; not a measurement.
{"formula": "CoRhTe4", "space_group": "P2/m", "property": "plasma frequency and Fermi velocity", "method": {"name": "r²SCAN+rVV10", "program": "The DFT code and BoltzTraP2 26.3.1", "known_error": "In our tests on 28 metals, its plasma frequencies missed the measured ones by 13% in the median and were mostly too high, most of all in the magnets Fe and FeSn, at 1.7 and 2.6 times the measured."}, "notes": ["BoltzTraP2 interpolated the bands from 1066 irreducible k-points. The sums over the Fermi surface are at 300 K, without spin–orbit coupling. The plasma frequency is Drude's, unscreened. All electrons are taken to have one mean free path λ, which isn't calculated. Correlations that make electrons heavier are left out."], "values": {"plasma_frequency_eV": 4.4, "rms_fermi_velocity_1e5_m_per_s": 6.02, "resistivity_times_mean_free_path_1e-16_ohm_m2": 16.2, "lowest_plasma_frequency_eV": 3.33, "highest_plasma_frequency_eV": 4.95, "resistivity_times_mean_free_path_along_best_axis_1e-16_ohm_m2": 12.8, "resistivity_times_mean_free_path_along_worst_axis_1e-16_ohm_m2": 27.7}, "structure": {"cell": {"a": 5.494, "b": 3.819, "c": 6.667, "beta": 90.35}, "sites": [["Co", "1a", 0, 0, 0], ["Rh", "1f", 0, 0.5, 0.5], ["Te", "2m", 0.2507, 0, 0.3227], ["Te", "2n", 0.2399, 0.5, 0.844]], "relaxed_in": "r²SCAN+rVV10", "starting_structure": "a calculated one from the Alexandria database"}, "ground_state": {"method": "r²SCAN+rVV10", "program": "dft", "energy_above_hull_meV_per_atom": 34, "magnetic_order": "none"}, "notes_on_the_results": {"notes": ["The plasma frequency is 4.95 eV along b, 4.74 at 2° from c and 3.33 at 2° from the normal to the bc plane, with a root mean square of 4.40. On their own k-mesh, these sums have 0.48 states per eV and atom at the Fermi level.", "The resistivity times λ is 12.8 × 10⁻¹⁶ Ω m² along b, 14.0 at 3° from c and 27.7 at 3° from the normal to the bc plane, with a harmonic mean of 16.2.", "The remaining notes are on the crystal's structure and ground state.", "Another structure of this formula, one built by analogy with a form of CoRhS₄, in space group P2_1/c, lies 28 meV per atom below the crystal."]}, "run_times": {"this_property": ["r²SCAN+rVV10 single point with band energies, 5 runs (6 atoms, 300 k-points): from 9 s (bands at 151 k-points) to 16 s (bands at 1,066 k-points) on 16 vCPUs (AMD EPYC), summing to 59 s.", "BoltzTraP2, band interpolation and Boltzmann transport, 3 runs (6 atoms, 5 bands): from 4 s (151 irreducible k-points) to 8 s (1,066 irreducible k-points) on 4 vCPUs (AMD EPYC), summing to 17 s.", "Together these used 17 vCPU-minutes."]}}